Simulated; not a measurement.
{"formula": "SiC", "space_group": "P6_3mc", "property": "point defect", "of": {"defect": "Fe on C's site", "site": ["C", "2a", 0, 0, 0.1874]}, "method": {"name": "r²SCAN supercell at one k-point, searched from several starting structures in PBEsol, corrected for its size, and set against HSE06's band edges, with the energies of the states that are stable or nearly so from a larger supercell of 184 atoms", "program": "VASP 6.6.1, with our DFT code for the band edges and the permittivity, and pydefect 0.10.1 for the correction", "known_error": "Twenty-nine levels of Ti to Cu, nearly all in tetrahedral semiconductors, were 0.2 eV from measured ones on average, but both in gaps of over 3.5 eV were 0.8 too high; formation energies were 0.5 eV off for Schottky and Frenkel pairs, nearly all in halides, and a like calculation of neutral oxygen vacancies was 0.8 eV off; those tests had no larger supercell. This method failed a later check on 3d metals on a host atom's site, though it would have passed without the cases in Ge. It missed 8 of 35 measured levels, and we allowed at most a fifth. With each missed one put at a band edge, it was off by 19% of the gap on average, and a guess of mid-gap by 23%. That leaves out 10 more, which it hadn't been run for. Of the 19 in hosts other than Ge it missed 1, and was off by 10%, against that guess's 24%."}, "notes": ["The remaining notes are on the crystal's structure and ground state.", "A crystal with this formula and space group has been made, but this one began from another, predicted structure, and needn't have the same arrangement of atoms.", "The gap in r²SCAN is typically 20 to 30% too narrow, by our tests."], "caution": "Some of these results are doubtful; see the notes after them.", "structure": {"cell": {"a": 3.078, "c": 10.076}, "sites": [["Si", "2a", 0, 0, 0], ["Si", "2b", "1/3", "2/3", 0.2501], ["C", "2a", 0, 0, 0.1874], ["C", "2b", "1/3", "2/3", 0.4381]], "relaxed_in": "r²SCAN", "starting_structure": "a calculated one from the Alexandria database"}, "values": {"host_band_gap_eV": 3.14, "stable_charges": [3, 2, 1, 0, -1, -2], "transition_levels": [{"charges": "+3/+2", "above_valence_band_eV": 0.28, "below_conduction_band_eV": 2.86}, {"charges": "+2/+1", "above_valence_band_eV": 1.06, "below_conduction_band_eV": 2.08}, {"charges": "+1/0", "above_valence_band_eV": 1.74, "below_conduction_band_eV": 1.4}, {"charges": "0/-1", "above_valence_band_eV": 3.05, "below_conduction_band_eV": 0.09}, {"charges": "-1/-2", "above_valence_band_eV": 3.08, "below_conduction_band_eV": 0.06}], "formation_energy_with_fermi_level_at_valence_band_top_eV": {"+3": 2.55, "+2": 2.84, "+1": 3.9, "0": 5.64, "-1": 8.7, "-2": 11.78}, "formation_energy_with_fermi_level_in_mid_gap_eV": 5.47, "growth_for_these_energies": {"favours_the_defect": "most", "chemical_potentials_from_elements_at_0_K_eV": {"Fe": -0.16, "C": -0.21}, "in_equilibrium_with": ["solid FeSi from the Materials Project"]}, "unpaired_electrons": {"+3": 3, "+2": 2, "+1": 1, "0": 0, "-1": 1, "-2": 0}, "capture_of_a_carrier": {"charge_before": 0, "captures": "hole", "zero_phonon_line_eV": 1.74, "relaxation_energy_eV": 0.46, "mean_phonon_energy_meV": 73, "huang_rhys_factor": 6.3, "classical_barrier_to_nonradiative_capture_eV": 0.91, "emission_peak_if_radiative_eV": 1.28, "emission_width_at_300_K_eV": 0.46}}, "ground_state": {"method": "r²SCAN", "program": "our DFT code", "energy_above_hull_meV_per_atom": 0, "magnetic_order": "none"}, "notes_on_the_results": {"notes": ["Charges from +4 to −4 were calculated, in a supercell of 96 atoms whose images lie 10.1 Å apart. There, at one mean-value k-point, away from Γ, VASP relaxed 117 defect structures with PBEsol, and then, with r²SCAN, the best at each charge that the defect held. A relaxation stops, often at its first step in the second functional, once it is predicted to gain under 4 meV more in the first or 8 meV in the second, and that gain is counted. One that runs out of steps may have up to 50 meV left. The size correction (after Kumagai and Oba) uses a static permittivity of 9.8 to 10.4 by axis. Each of two sites of C had its own search through the charges. The numbers here are for the site C1, on which the defect costs least in r²SCAN, to within 0.05 eV, at a charge of 0.", "Aligned by the mean electrostatic potential, HSE06's valence-band top lies 0.49 eV below r²SCAN's, and its conduction-band bottom 0.04 eV above r²SCAN's, whose gap is 2.61 eV with the supercell's settings. Unless it is said below, a deep level stays put while those edges move, so its depth changes by that edge's shift.", "With r²SCAN, VASP also relaxed the states that are stable or nearly so in a larger supercell, of 184 atoms whose images lie 13.0 Å apart, and corrected them likewise. That changed their energies by −0.08 eV at +3, −0.04 eV at +2, −0.01 eV at +1, −0.01 eV at 0, 0.00 eV at −1 and +0.01 eV at −2. The results include those changes, while the structures, the relaxation that follows a capture and any other state's energy are the first cell's. Counting from the valence-band top, the first cell alone gave (+3/+2) at 0.24 eV; (+2/+1) at 1.04 eV; (+1/0) at 1.74 eV; (0/−1) at 3.03 eV; (−1/−2) at 3.07 eV.", "At a charge of −2, it has 3 C at 2.07 Å and 6 Si at 2.11 to 2.33 Å, where C had 4 Si at 1.89 Å (of which 1 Si is now 3.60 Å away), and lies 1.7 Å off the site. At a charge of −1, with one unpaired electron and 47% of the atoms' spin on one Si, it has 3 C at 2.06 Å and 6 Si at 2.11 to 2.33 Å, where C had 4 Si at 1.89 Å (of which 1 Si is now 3.67 Å away), and lies 1.7 Å off the site. At a charge of 0, it has 3 Si at 2.04 Å and 3 C at 2.26 Å, where C had 4 Si at 1.89 Å (of which 1 Si is now 2.75 Å away), and lies 1.1 Å off the site. At a charge of +1, with one unpaired electron and 85% of the atoms' spin on one Fe, it has 3 Si at 2.10 Å and 3 C at 2.21 to 2.30 Å, where C had 4 Si at 1.89 Å (of which 1 Si is now 2.84 Å away), and lies 1.1 Å off the site. At a charge of +2, with two unpaired electrons and 89% of the atoms' spin on one Fe, it has 3 Si at 2.15 Å and 3 C at 2.31 Å, where C had 4 Si at 1.89 Å (of which 1 Si is now 2.80 Å away), and lies 1.0 Å off the site.", "At a charge of 0 the defect can capture a hole from the valence-band top, which frees 1.74 eV. The atoms then move, by 1.2 amu^½ Å in mass-weighted distance, and give 0.46 eV to phonons, so the emission peaks at 1.28 eV. Of that relaxation, 0.10 eV is the correction for the cell's size, mostly for the ions' polarisation beyond it. The motion and its forces are only those within the cell. By the forces that set off that motion, the phonons' mean energy is 73 meV, and so the Huang–Rhys factor is 6.3. That makes the band 0.43 eV wide at half its height in the cold, and 0.46 eV at 300 K. The two states' parabolas cross 0.91 eV up, which is the classical barrier to capture without light. Any error in HSE06's gap passes into these energies. Stiff modes rule the phonons' mean energy, so the Huang–Rhys factor is a lower bound. This isn't the light of a transition within Fe's own d or f shells, which wasn't calculated. In our tests in GaN, this method's emission peaks were 0.15 to 0.9 eV too low.", "Where Fe has a partly filled d or f shell, its levels are less sure, since r²SCAN misplaces such a shell. That near the valence-band top, and at so high a charge, (+3/+2) may not lie in the gap at all, given the error of the correction for the cell's size. That near the conduction-band bottom, and at so high a charge, (−1/−2) may not lie in the gap at all, given the error of the correction for the cell's size.", "The levels on the other site are only for information, and are from r²SCAN's energies in the first supercell, counted from HSE06's valence-band top. On C2 it costs 0.11 eV more in mid-gap, and has (+3/+2) at 0.03 eV; (+2/+1) at 0.84 eV; (+1/0) at 1.72 eV; (0/−1) at 2.86 eV.", "With the Fermi level at the valence-band top, the formation energy is 4.58 eV at a charge of +4 and 20.40 eV at −4. By these runs those charges are never stable, and in a larger cell the defect may not keep them.", "The size correction reaches 1.7 eV in the first supercell, so the energy at a charge of +3 is less sure. The level (+3/+2) lies inside r²SCAN's own valence band, and would leave the gap if it moved with that edge to HSE06's. The charge −1 is stable by only 0.01 eV, which is within this method's error, so it may not be stable at all. Its structure at a charge of +3 isn't described here, and may differ by bonds that are broken or made. Only the nearest neighbours are listed, so longer bonds may be left out. An element's sites are numbered in the order in which the structure lists them. HSE06 often makes so wide a gap too narrow, by a few tenths of an eV or, in the widest, by over 2 eV, so levels may lie further from one edge or both than is given, and one just inside the true gap may be missed. The edges' error also passes into the formation energies of charged states, and of those with a shallow or localised carrier.", "The functionals r²SCAN and HSE06 agree that this defect can turn positive (a donor level) or negative (an acceptor level), but not on its charges: in r²SCAN it is stable at a charge of +3, +2, +1, 0, −1 and −2; in HSE06 at +3, +2, +1, 0 and −2. A level counts here however deep it is, and needn't dope the crystal. Further charges may be stable in HSE06. The defect has no settled list of charges in DD-RSH-CAM. Of the levels that can be compared, (+3/+2) differs most: r²SCAN, HSE06 and DD-RSH-CAM put it 9%, 10% and 29% of the way up their gaps, and differ by 20% of the gap. Levels that aren't settled in DD-RSH-CAM are left out of this comparison, and the functionals may differ more on those. These results aren't independent: each hybrid starts from r²SCAN's structures and spins and tries no other charge, and r²SCAN takes HSE06's band edges.", "Across a series of dopants on C's site in this crystal, r²SCAN, HSE06 and DD-RSH-CAM mostly agree on the trend of the levels that all three give as values. Among 26 dopants, 612 pairs of those levels have the same charges and lie at least 5% of the gap apart in some functional, and all three put 551 of these pairs in the same order. That leaves out any level that one of them doesn't settle, on which they may agree less. On whether a dopant can turn positive, negative, both or neither anywhere in the gap, they agree for 20 of the 24 whose stable charges all three give."]}, "run_times": {"this_property": ["Our DFT code, r²SCAN single point (8 atoms, 192 k-points): 10 s on 4 vCPUs (Intel Xeon).", "Our DFT code, HSE06 single point with band energies (8 atoms, 192 k-points, bands at 2 k-points): 10 s on 16 vCPUs (Intel Xeon).", "Our DFT code, r²SCAN single point with band energies (8 atoms, 300 k-points, bands at 4 k-points): 7 s on 4 vCPUs (Intel Xeon).", "Our DFT code, r²SCAN DFPT Γ-point phonons, permittivity and Born charges with their ground state (8 atoms, 192 k-points, further k-points of its own for the field's response): 13 s on 16 vCPUs (Intel Xeon).", "pydefect, finite-size charge corrections, 128 runs: 2 to 3 s each on 4 vCPUs, summing to 4.6 min.", "Its runs, timed or not, include those on the perfect crystal, and any on an element, but not those behind its hull of competing phases."]}}